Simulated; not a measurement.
{"formula": "ScNiCu", "space_group": "Cmcm", "property": "phonon-limited electrical resistivity", "method": {"name": "Harmonic phonons and their coupling to the electrons by linear response in r²SCAN, without spin–orbit coupling, and then the Boltzmann equation, whose result our own script scales to the converged plasma energy", "program": "dft", "known_error": "In our tests it gave 0.35 to 1.6 times the measured resistivities of 37 compounds, and typically 0.85 times."}, "notes": ["The mesh of phonons stands for a supercell 12 Å wide. The electrons' smearing of 0.4 eV, with which the phonons were calculated, can hide a weak charge-density wave. For the sums over the Fermi surface, the phonons and their coupling were interpolated onto a much denser mesh.", "The resistivity that is given without an axis is the inverse of the conductivity's mean over directions, the mean free path is a mean too, and the plasma energy a root mean square.", "Spin fluctuations are left out, and if they are strong here they would add to the resistivity.", "In our tests on 20 superconductors, λ in r²SCAN was typically 1.5 times the value inferred from experiment."], "caution": "Some of these results are doubtful; see the notes after them.", "values": {"resistivity_300K_microohm_cm": 20, "resistivity_by_axis_300K_microohm_cm": {"a": 18, "b": 26, "c": 20}, "resistivity_rise_300K_percent_per_K": 0.36, "resistivity_77K_microohm_cm": 3.1, "resistivity_of_8nm_wire_along_best_of_three_axes_300K_microohm_cm": 29, "current_weighted_mean_free_path_300K_nm": 6.3, "drude_lifetime_300K_fs": 13, "electronic_thermal_conductivity_by_wiedemann_franz_300K_W_per_m_K": 36, "plasma_energy_eV": 4.3, "plasma_energy_by_axis_eV": {"a": 4.7, "b": 3.8, "c": 4.5}, "root_mean_square_fermi_speed_1e6_m_per_s": 0.39, "states_of_both_spins_at_fermi_level_per_eV_per_atom": 0.69, "electron_phonon_coupling_lambda": 0.33, "transport_electron_phonon_coupling": 0.34, "phonon_energy_below_which_half_of_the_transport_coupling_lies_meV": 17, "phonon_energy_below_which_half_of_the_resistivity_at_77K_lies_meV": 14}, "structure": {"cell": {"a": 3.939, "b": 8.754, "c": 5.051}, "sites": [["Sc", "4c", 0, 0.2937, 0.25], ["Ni", "4c", 0, 0.5885, 0.25], ["Cu", "4a", 0, 0, 0]], "relaxed_in": "r²SCAN", "starting_structure": "a calculated one from the Alexandria database"}, "ground_state": {"method": "r²SCAN", "program": "dft", "energy_above_hull_meV_per_atom": 14, "magnetic_order": "none"}, "notes_on_the_results": {"notes": ["In μΩ cm, the resistivity is 1207 times the transport coupling, λ_tr, over the square of the plasma energy in eV, times 0.96 for how fully 300 K excites the phonons, and times 0.98 for the rest: the current favours the states that scatter least, and the bands change within kT of the Fermi level. The rise with temperature and the value at 77 K are by Ziman's formula, which at 77 K lay 10 to 80% above the full Boltzmann equation in our tests.", "The wire is a square one along a, the best of three directions at right angles, whose walls scatter every electron diffusely. Wires in other directions may differ: in our two tests on cubic metals, they gave up to 7% more in NiAl, and about twice as much in ReO₃.", "The mean free path isn't scaled to the converged plasma energy, and its convergence with the mesh for the Fermi surface wasn't checked. With an eighth of the points on the mesh for the Fermi surface, the resistivity comes out within 1%, and the wire's differs by under 1%. The full mesh's density of states is within 3% of the converged one. The phonons' own mesh wasn't refined. The phonons were calculated directly at none of the wavevectors that would double the primitive cell, so an instability there could be missed."]}, "run_times": {"this_property": ["r²SCAN single point, 2 runs (6 atoms): 4 s (120 k-points) and 26 s (1,120 k-points) on 4 vCPUs (Intel Xeon 6975P-C).", "r²SCAN relaxation (6 atoms, 480 k-points, 4 steps): 21 s on 4 vCPUs (Intel Xeon Platinum 8124M).", "r²SCAN DFPT electron–phonon coupling with its ground state, Boltzmann resistivity and Eliashberg equations (6 atoms, 9×9×9 k-mesh, 3×3×3 q-mesh, 22×22×22 fine k- and q-mesh): 19 min on 60 vCPUs (Intel Xeon).", "Together these used 20 vCPU-hours."]}}